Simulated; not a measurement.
{"formula": "CaCu2O3", "space_group": "Pmmn", "property": "surface energy and band edges", "of": {"face": "(1 1 0)", "termination": "half a plane of O, with Cu at 0.62 Å, O at 1.26 Å and Ca at 1.88 Å beneath it as cut"}, "method": {"name": "r²SCAN on a slab, with HSE06 for the band edges that are marked so", "program": "our DFT code", "known_error": "Magnets with a gap are untested, and on ten faces of other crystals ionisation energies were on average 0.8 eV too low in r²SCAN and 0.4 eV off in HSE06, and up to 1.7 and 1.1 too low."}, "notes": ["The slab was started in the crystal's magnetic order, and no other was tried at the face.", "The band edges are the crystal's own, and leave out the face's states in the gap.", "The moments are sizes, for each element's outermost atoms, however deep those lie. Each is within a sphere whose radius is about 0.4 of its atom's shortest bond, so a change in that bond at the face changes the value by that alone.", "The cut leaves half of one plane on each side, and a face that ends in a whole plane can have very different values.", "The cut breaks 15.5 Cu–O (1.87 to 2.03 Å) and 5.2 Ca–O (2.23 Å) bonds per nm², for the two new faces together.", "The slab's atoms weren't shaken in DFT, so any distortion that orders the orbitals at the face may have been missed. In our tests with a U on six faces whose ions have a choice of orbitals, shaking lowered two surface energies, by 12 and 23%.", "The slab is bare and stoichiometric. A learned potential (PET-OMat) chose its cut and starting positions, from which r²SCAN relaxed it, with its middle held. A reconstruction may have been missed.", "The remaining notes are on the crystal's structure and ground state.", "r²SCAN can choose the wrong magnetic order, or give one to a crystal that really has none."], "caution": "The crystal's structure or ground state is in some doubt; see the notes after the results.", "structure": {"origin_choice": 2, "cell": {"a": 4.046, "b": 10.243, "c": 3.524}, "sites": [["Ca", "2a", 0.25, 0.25, 0.1167], ["Cu", "4e", 0.25, 0.5846, 0.3767], ["O", "2b", 0.25, 0.75, 0.1516], ["O", "4e", 0.25, 0.0844, 0.5912]], "relaxed_in": "r²SCAN", "starting_structure": "a calculated one from the Materials Project", "slab": {"atoms": 120, "thickness_A": 18.8, "surface_cell": {"a": 7.05, "b": 11.56, "gamma": 72.2}}}, "values": {"surface_energy_J_per_m2": 1.03, "ionisation_energy_eV": 5.55, "electron_affinity_eV": 4.39, "ionisation_energy_hse06_eV": 6.47, "electron_affinity_hse06_eV": 3.19, "gap_at_face_eV": 0.66, "empty_surface_states_below_conduction_bottom_eV": 0.5, "tensile_surface_stress_averaged_over_directions_N_per_m": -0.4, "outer_atoms_move_out_from_slab_middle_A": {"O": -0.01}, "moment_within_spheres_of_topmost_atoms_μB": {"Cu": 0.35}, "their_moment_within_spheres_in_the_crystal_μB": {"Cu": 0.51}}, "ground_state": {"method": "r²SCAN", "program": "our DFT code", "energy_above_hull_meV_per_atom": 36, "magnetic_order": "antiferromagnetic"}, "notes_on_the_results": {"notes": ["Relaxing forms new Cu–O bonds of 1.81 Å in place of severed ones.", "The remaining notes are on the crystal's structure and ground state.", "An estimate puts this formula's other structure higher. It rests on a stored DFT result in VASP's r²SCAN, shifted by a fit to the scale of our DFT code's r²SCAN. Only the shift depends on a structure that a learned potential relaxed.", "Without a U, the gap in r²SCAN of a compound with moments on an open d shell can be several times too narrow."]}, "run_times": {"this_property": ["The learned potential PET-OMat, first guess at the structure, which DFT may not use (24 atoms): 10 s on 4 vCPUs (AMD EPYC).", "The learned potential PET-OMat, screening and relaxations of candidate slabs, 4 runs: from 58 s (at most 96 atoms, 1 face) to 4.1 min (at most 96 atoms, 10 faces) on 16 vCPUs (Intel Xeon), summing to 10 min.", "Our DFT code, r²SCAN relaxation in a fixed cell, 6 runs (spin-polarised, cell with vacuum): from 4.0 min (72 atoms, 4 k-points, 5 steps) to 1.7 h (120 atoms, 8 k-points, 9 steps) on 16 vCPUs (AMD EPYC), summing to 3.7 h.", "Our DFT code, r²SCAN single point, 12 runs (spin-polarised): from 20 s (24 atoms, 108 k-points) to 29 min (120 atoms, 12 k-points, cell with vacuum) on 16 vCPUs (AMD EPYC), summing to 78 min.", "Our DFT code, r²SCAN single point with band energies, 3 runs (120 atoms, 12 k-points, spin-polarised, cell with vacuum): from 13 min (bands at 14 k-points) to 42 min (bands at 17 k-points) on 16 vCPUs (AMD EPYC), summing to 83 min.", "Our DFT code, r²SCAN single point with band energies (24 atoms, 24 k-points, bands at 1 k-point, spin-polarised): 27 s on 4 vCPUs (AMD EPYC).", "Our DFT code, HSE06 single point with band energies (24 atoms, 24 k-points, bands at 4 k-points, spin-polarised): 8.1 min on 16 vCPUs (Intel Xeon).", "Our DFT code, HSE06 single point, 3 runs (72 atoms, spin-polarised, cell with vacuum): from 83 min (4 k-points) to 2.4 h (6 k-points) on 32 vCPUs (AMD EPYC), summing to 5.2 h.", "Together these used 271 vCPU-hours.", "These runs were for 3 cuts of its faces together."]}}